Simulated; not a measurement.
{"property": "capture of carriers at a defect's level", "host": "monoclinic HfO₂", "formula": "HfO2", "space_group": "P2_1/c", "defect": "Se on a site of O", "symbol": "Se_O", "level": "(+5/+4)", "lies_on": "site 1 of O's 2 kinds (4 Hf at a mean 2.20 Å in the crystal)", "series": ["Capture at the levels of Se_O in monoclinic HfO₂", "Capture at the (+5/+4) level of Se_O in monoclinic HfO₂, alone and with a neighbouring defect", "Capture at the (+5/+4) level of defects on a site of O in monoclinic HfO₂", "Capture at the (+5/+4) level of Se on an anion's site, in several hosts"], "method": "Every value is calculated by DFT, and not measured, in our plane-wave PAW DFT code. Each is under its method's name: the screened hybrid HSE06; DD-r²SCAN, which is r²SCAN with a share of 1/ε∞ = 0.22 of unscreened exact exchange; the middle-range hybrid HISS; or plain r²SCAN, whose gap is too narrow. The cell has 144 sites, on r²SCAN's lattice, with one mean-value k-point and smooth cutoffs centred on 510 eV (HSE06 and HISS) and 540 eV (DD-r²SCAN and r²SCAN). Each charge's start came from a search of many sites, shapes and spins in r²SCAN and HSE06. HSE06 relaxed those starts. To find two states that a downhill path joins, one charge's structure is then given the other charge and relaxed. Each method relaxed both states at those spins, and followed each along the line through the minima, with closed shells kept unpolarised. Lower electronic states were searched for at both minima's structures, and not at the other points. The points take a looser SCF tolerance than the default, which moved a test's energy by under 0.2 meV. Where the carrier leaves its orbital on the defect, the difference of the two curves is extended as a straight line. Levels have Kumagai and Oba's correction (Phys. Rev. B 89, 195205), and count from that method's own band edges. The ions beyond the cell are added, as a second vibration that a point charge displaces, to the relaxation energies, Huang–Rhys factors, light, barriers and cross-sections. Cross-sections follow Alkauskas, Yan and Van de Walle (Phys. Rev. B 90, 075202), on each method's anharmonic curves. All take HSE06's electron–phonon coupling with the bands within 26 meV of the edge, uncorrected for the cell's charge, and a point charge's Sommerfeld factor at HSE06's harmonic mean mass. That analysis is by our own code. There is no spin–orbit coupling, dispersion term, vibrational entropy or narrowing of the gap by vibrations.", "lab_check": {"result": "This kind missed most of the marks that were set before it was compared with measurements. Only its levels passed. The figures are HSE06's, mostly for Si, Ge and GaN, and no gate oxide or silicon nitride was checked.", "levels": "Passed in HSE06 and DD-r²SCAN, and missed in the other two. 55 of 57 were found, and missed by 0.13 eV on average (10% of the gap), and by up to 0.67. DD-r²SCAN's missed by 0.13, HISS's by 0.18 and r²SCAN's by 0.28. Differences within a host missed by 0.14 eV, which is 90% of their mean size, though those over 0.2 eV had the right sign in 93% of pairs. The only three in oxides (Ga₂O₃ and ZnO) were all about 0.4 eV too shallow (34 to 71% of their depth). HSE06's gaps of GaN and AlN are 8% too narrow, and the other hybrids' 5 to 16% too wide. Oxides' gaps may be further off.", "relaxation_energies": "Missed. 20 were too large by 0.17 eV on average (53% of the measured mean), as an offset and not a factor, and the other hybrids' were larger still. In GaN about 0.07 eV of that comes from how the measured ones are defined. Changes within a host were good to 28%, and those over 0.1 eV had the right sign in 96% of pairs. Ten phonon energies were 37% too low, largely as they leave out the ions beyond the cell.", "light": "Missed. All 16 energies were too low, by 0.45 eV on average (17%; DD-r²SCAN's missed by 12% and HISS's by 11%) and by up to 1.3 in ZnO, though changes over 0.2 eV within a host all had the right sign. Ten widths in GaN were within 11% on average, but their order was unreliable.", "cross_sections": "Missed badly. 30 of 44 got a value. The 16 that release under three times their relaxation energy were off by a median factor of 10, and by up to 10⁵. The other 14 were off by a median factor of about 6,000, and by up to 10¹⁰ or more, nearly all too low, as were all 7 at attractive centres.", "barriers": "Missed. The cross-sections' own had a value for only 11, which missed by 0.02 eV on average, or as much as their size. Of the 16 classical barriers on the curves, 8 were under 0.1 eV, and the rest were 0.12 to 2.3 eV. So a high barrier or a small cross-section here doesn't show that the real capture is slow."}, "known_error": "A random sample, of 69 levels of 25 defects, was repeated in HSE06 in a cell about twice as large, at one k-point. In gaps over 2 eV the levels moved by 0.3% of the gap on average, the relaxation energies by 1.5% of their mean and the barriers by 5% of theirs. In narrower gaps those were 1.3%, 7% and 27%, the last mostly in a few cases. Cross-sections typically moved under twofold, but at worst by over 10⁵ (in Ge). By the later, fuller set of those repeats, about one in nine distances between the minima, and one in seven Huang–Rhys factors, moved by 10% or more. Searching 26 crossings in all coordinates changed their barriers by about 20% of their mean, and lowered 5 by over 0.1 eV. In a small cell, VASP's HSE06 repeated 172 sums of the two relaxation energies to 0.3% of their mean in the wider gaps, and to 0.5% in the narrower. In one more it ended in another electronic state, and was 55% higher. A barrier that rests on an extended curve is rough. Searching 47 defects again, with three times the random moves, found a state that was over 0.1 eV lower at 5 of their 154 stable charges (3%), all in oxides.", "definitions": "Q is the mass-weighted distance along the straight line from the higher charge's minimum (x = 0) to the lower's (x = 1). A charge's relaxation energy is its energy at the other's structure above its own minimum. Its phonon energy is from the cell's curvature along Q about that minimum, and its Huang–Rhys factor counts the phonons in its relaxation. A barrier on the curves is the least classical energy at which the two states meet, with the carrier at its band's edge. Tunnelling or a crossing off the line can make a real activation energy far lower, and a repulsive centre's field adds to it. Marcus's is (released − λ)²/4λ, for the mean relaxation energy λ, where the two are within twofold. A capture is inverted if it releases more than the final charge's relaxation energy. Light's energies are vertical ones, between the level and that band's edge. They're given where they lie in the gap and both charges keep the carrier on the defect, and don't show that it glows. A width is at half height, for a Gaussian. It takes one vibration along the line for all those in the cell, and so is narrower than they would give wherever soft and stiff ones both take part. A cross-section is for direct capture by many phonons alone, into one final structure, and is the coefficient over √(3kT/m), with the density-of-states mass. It leaves out capture through excited or hydrogen-like states, other vibrations, Auger capture and light, so a real one can be far larger. The carrier is taken to be in its band, though many oxides trap holes by themselves. A host's atom between the sites, with an empty site beside it, has sometimes just swung aside by about 1 Å, with its bonds whole. A small v is a vacancy.", "notes_with_values_in_HSE06_unless_they_name_another_method": ["In this host HSE06 traps a hole with no defect, about 0.11 eV from its band's edge. So a defect binds one only by as much as its level is deeper than that.", "Some of these results are doubtful; see the notes after them."], "band_gap_eV": {"HSE06": 5.72, "DD-r²SCAN": 6.58, "HISS": 6.58, "r²SCAN": 4.59}, "level_above_valence_band_eV": {"HSE06": 0.05, "DD-r²SCAN": 0.43, "HISS": 0.4, "r²SCAN": -0.5}, "distance_between_the_minima_u½Å": {"HSE06": 2.62, "DD-r²SCAN": 2.66, "HISS": 2.77, "r²SCAN": 2.26}, "longest_move_of_an_atom_Å": {"HSE06": 0.12, "DD-r²SCAN": 0.12, "HISS": 0.12, "r²SCAN": 0.1}, "part_of_each_relaxation_energy_from_ions_beyond_the_cell_eV": 0.28, "states": [{"charge": 5, "net_spin_μB": 1, "structure_in_HSE06": "One Hf lies between the sites, with 6 O at 1.98 to 2.25 Å and 1 Se at 2.69 Å. One Se lies between the sites, with 2 O at 1.68 to 1.73 Å and 4 Hf at 2.69 to 3.18 Å. A 7-fold site of Hf is empty, 1.64 Å from the Hf and 1.11 Å from the Se. A 4-fold site of O is empty, 3.47 Å from the Hf and 1.56 Å from the Se. The two empty sites are 2.24 Å apart. Those two atoms are 2.69 Å apart.", "relaxation_is_a_rough_one_from_an_extended_curve_in": "r²SCAN", "relaxation_energy_eV": {"HSE06": 0.8, "DD-r²SCAN": 0.86, "HISS": 0.94, "r²SCAN": 0.61}, "phonon_energy_meV": {"HSE06": 26, "DD-r²SCAN": 27, "HISS": 27, "r²SCAN": 24}, "Huang_Rhys_factor": {"HSE06": 23.0, "DD-r²SCAN": 25.0, "HISS": 28.0, "r²SCAN": 17.0}}, {"charge": 4, "net_spin_μB": 0, "structure_in_HSE06": "One Hf lies between the sites, with 6 O at 1.99 to 2.27 Å and 1 Se at 2.61 Å. One Se lies between the sites, with 2 O at 1.73 to 1.77 Å and 3 Hf at 2.61 to 3.07 Å. A 7-fold site of Hf is empty, 1.54 Å from the Hf and 1.12 Å from the Se. A 4-fold site of O is empty, 3.39 Å from the Hf and 1.50 Å from the Se. The two empty sites are 2.24 Å apart. Those two atoms are 2.61 Å apart.", "relaxation_energy_eV": {"HSE06": 0.95, "DD-r²SCAN": 0.99, "HISS": 1.06, "r²SCAN": 0.78}, "phonon_energy_meV": {"HSE06": 29, "DD-r²SCAN": 29, "HISS": 29, "r²SCAN": 28}, "Huang_Rhys_factor": {"HSE06": 27.0, "DD-r²SCAN": 28.0, "HISS": 30.0, "r²SCAN": 21.0}}], "electron_capture": {"reaction": "Se_O(+5) + e⁻ → Se_O(+4)", "centre": "attractive", "energy_released_eV": {"HSE06": 5.67, "DD-r²SCAN": 6.15, "HISS": 6.18, "r²SCAN": 5.09}, "barrier_on_the_curves_eV": {"HSE06": "over 2.5", "DD-r²SCAN": "over 2.5", "HISS": "over 2.5", "r²SCAN": "over 2.5"}, "Marcus's_barrier_eV": {"HSE06": "over 2.5", "DD-r²SCAN": "over 2.5", "HISS": "over 2.5", "r²SCAN": "over 2.5"}, "emitted_light_eV": {"HSE06": 4.72, "DD-r²SCAN": 5.16, "HISS": 5.12, "r²SCAN": 4.31}, "its_width_at_0_K_eV": {"HSE06": 0.49, "DD-r²SCAN": 0.5, "HISS": 0.51, "r²SCAN": 0.47}, "doubts_on_the_cross_section": "In HSE06 the capture releases over three times its relaxation energy, where one vibration gives far too little, and other routes usually take over. An attractive centre often captures much faster through its hydrogen-like states.", "direct_multiphonon_cross_section_at_300_K_cm²": {"HSE06": "under 1e-24", "DD-r²SCAN": "under 1e-24", "HISS": "under 1e-24", "r²SCAN": "under 1e-24"}, "in_HSE06": {"coupling_eV_per_u½Å": 0.0042, "coupling_taken_at": "Se_O(+4)", "Sommerfeld_factor_at_300_K": 52.0}}, "hole_capture": {"reaction": "Se_O(+4) + h⁺ → Se_O(+5)", "centre": "repulsive", "energy_released_eV": {"HSE06": 0.05, "DD-r²SCAN": 0.43, "HISS": 0.4, "r²SCAN": -0.5}, "barrier_on_the_curves_eV": {"DD-r²SCAN": 0.06, "HISS": 0.09}, "Marcus's_barrier_eV": {"HSE06": 0.19, "DD-r²SCAN": 0.07, "HISS": 0.09, "r²SCAN": 0.51}, "absorbed_light_that_frees_the_carrier_eV": {"HSE06": 1.0, "DD-r²SCAN": 1.42, "HISS": 1.45, "r²SCAN": 0.28}, "doubts_on_the_cross_section": "A point charge overstates the repulsion of so heavy or weakly screened a carrier.", "direct_multiphonon_cross_section_at_300_K_cm²": {"HSE06": "under 1e-24", "DD-r²SCAN": "under 1e-24", "HISS": "under 1e-24", "r²SCAN": "under 1e-24"}, "in_HSE06": {"coupling_eV_per_u½Å": 0.018, "coupling_taken_at": "Se_O(+5)", "Sommerfeld_factor_at_300_K": 8.4e-10}}, "agreement_between_methods": {"the_level_lies": {"in the gap's lower half": "HSE06, DD-r²SCAN and HISS", "outside the gap": "r²SCAN"}, "the_lower_barrier_on_the_curves_is": {"the hole's": "HSE06, DD-r²SCAN, HISS and r²SCAN"}, "the_electron's_capture_is": {"inverted": "HSE06, DD-r²SCAN, HISS and r²SCAN"}, "the_hole's_capture_is": {"not inverted": "HSE06, DD-r²SCAN, HISS and r²SCAN"}, "range_of_λ_among_the_hybrids_as_percent_of_its_mean": 13}, "atoms_in_HSE06": {"orbital_that_takes_the_carrier": "By Löwdin's projections at x = 0.5 and one k-point, which can make like atoms differ, it has 39% on Se1 (mostly p), 10% on O1 (mostly p), 8% on O2 (mostly p) and 5% on O5 (mostly p), and 3% on the half of the atoms that is furthest from the defect.", "bonds_and_near_distances_that_change_most_Å_from_+5_to_+4": ["Hf4–Se1 2.930 → 2.779", "Hf7–O8 2.381 → 2.274", "Hf6–O2 2.348 → 2.260", "Hf3–Se1 3.543 → 3.460", "Hf6–Se1 3.698 → 3.623", "Hf5–Se1 3.184 → 3.259"], "columns": "atom | place at x = 0, in Å from the defect's middle | move to x = 1, in Å | moments at x = 0 and 1, in μB | Bader charges likewise", "nearest_atoms": ["Hf1 | -0.99 0.24 1.59 | 0.03 0.01 -0.10 | 0.04 0.00 | 2.62 2.62", "Se1 | 0.19 0.31 -0.82 | 0.12 -0.02 0.03 | 0.41 0.00 | 1.49 1.04", "O1 | -0.85 1.13 -1.85 | 0.05 -0.03 0.01 | 0.10 0.00 | -1.17 -1.22", "O2 | 1.38 1.56 -0.92 | 0.09 0.06 0.02 | 0.10 0.00 | -1.22 -1.24", "O3 | -1.33 2.08 0.91 | -0.01 0.04 0.02 | 0.05 0.00 | -1.31 -1.33", "O4 | 0.54 -1.08 1.62 | 0.02 -0.01 0.06 | 0.02 0.00 | -1.38 -1.39", "O5 | -1.87 -0.54 -0.08 | -0.06 -0.04 0.00 | 0.07 0.00 | -1.31 -1.34", "O6 | -2.16 -1.26 2.43 | 0.02 0.01 -0.01 | 0.00 0.00 | -1.38 -1.39", "O7 | -1.69 1.09 3.37 | 0.03 -0.02 -0.02 | 0.01 0.00 | -1.38 -1.39", "O8 | 2.93 -0.59 -0.27 | 0.07 0.01 0.05 | 0.01 0.00 | -1.36 -1.37", "O9 | 1.32 -3.24 -0.79 | 0.01 0.01 0.01 | 0.00 0.00 | -1.42 -1.43", "O10 | 0.84 1.48 1.97 | 0.03 0.02 0.00 | 0.01 0.00 | -1.39 -1.39", "Hf2 | 0.23 -2.61 -2.55 | 0.01 0.03 0.01 | 0.01 0.00 | 2.74 2.74", "Hf3 | 2.17 -2.16 0.77 | 0.01 0.01 0.02 | 0.00 0.00 | 2.78 2.77", "Hf4 | 2.78 0.12 -2.17 | -0.06 -0.01 0.02 | 0.02 0.00 | 2.72 2.71", "Hf5 | -2.76 0.04 -2.00 | 0.04 0.01 0.01 | 0.00 0.00 | 2.79 2.79", "Hf6 | 2.07 3.10 0.71 | -0.02 -0.01 0.00 | 0.01 0.00 | 2.79 2.80", "Hf7 | 4.99 0.50 0.24 | -0.03 -0.01 -0.01 | 0.00 0.00 | 2.79 2.79"]}, "curves_in_HSE06": {"columns": "x | Q in u½Å | the cell's energy in eV above its own minimum, of Se_O(+5) | of Se_O(+4). Brackets mark a point that the curve leaves out, as one charge's electrons are changing their state there or before it, and a dash one that wasn't obtained.", "points": ["-2.07 | -5.43 | 2.606 | 6.205", "-1.53 | -4.02 | 1.406 | 4.237", "-1.02 | -2.66 | 0.607 | 2.688", "-0.50 | -1.32 | 0.146 | 1.497", "0.00 | 0.00 | 0.000 | 0.665", "0.25 | 0.65 | 0.035 | 0.374", "0.50 | 1.31 | 0.137 | 0.167", "0.75 | 1.96 | 0.302 | 0.042", "1.00 | 2.62 | 0.521 | 0.000", "1.46 | 3.82 | (0.878) | 0.141", "1.94 | 5.09 | – | 0.602", "2.44 | 6.38 | – | 1.403", "2.95 | 7.72 | – | 2.604"]}, "host_crystal": {"primitive_cell_Å": ["5.1136 0.0000 -0.0068", "0.0000 5.1816 0.0000", "-0.8647 0.0000 5.2237"], "supercell_matrix": [[-1, 2, -1], [1, 2, 1], [2, -1, -1]], "nearest_image_Å": 12.4, "means_over_directions_in_r²SCAN": {"optical_permittivity": 4.55, "static_permittivity": 17.6, "mean_longitudinal_optical_phonon_meV": 83}, "masses_of_one_band_and_valley_in_HSE06": {"electron": {"density_of_states": 1.6, "harmonic_mean": 1.3}, "hole": {"density_of_states": 3.1, "harmonic_mean": 2.7}}}, "notes_on_the_results": {"notes_with_values_in_HSE06_unless_they_name_another_method": ["In Se_O(+5), Se has left its site.", "Se_O(+5) is never the lowest charge (a negative U), by at least 0.36 eV: +6 and +4 are equal at 0.41 eV from the valence band's edge, though their lowest states and its own aren't all on one kind of site.", "In Se_O(+4), Se has left its site.", "In HSE06, DD-r²SCAN, HISS and r²SCAN the charge correction of Se_O(+5) is large or fits poorly, so the level is less sure.", "In DD-r²SCAN and HISS the charge correction of Se_O(+4) is large or fits poorly, so the level is less sure.", "In r²SCAN the level lies outside the gap, so one of the two charges would give up its carrier to a band.", "With no defect, this host traps two holes in HSE06 as an O–O bond, and this level is little deeper than that, if at all. "]}, "run_times": ["HSE06 relaxation and search for lower electronic states in our DFT code, 3 runs (144 atoms): 29 to 31 s each on one H100.", "HSE06 in our DFT code: both charges' relaxations, the points of both curves, and the searches for lower electronic states (144 atoms): 199 s on one H100.", "HSE06 relaxation of the perfect supercell, and band edges in the primitive cell, in our DFT code (144 atoms): 19 s on one H200.", "HSE06 electron–phonon couplings with the band edges in our DFT code (144 atoms): 160 s on one H100.", "DD-r²SCAN in our DFT code: both charges' relaxations, the points of both curves, and the searches for lower electronic states (144 atoms): 260 s on one H100.", "DD-r²SCAN relaxation of the perfect supercell, and band edges in the primitive cell, in our DFT code (144 atoms): 17 s on one H200.", "HISS in our DFT code: both charges' relaxations, the points of both curves, and the searches for lower electronic states (144 atoms): 265 s on one H100.", "HISS relaxation of the perfect supercell, and band edges in the primitive cell, in our DFT code (144 atoms): 49 s on one H200.", "r²SCAN in our DFT code: both charges' relaxations, the points of both curves, and the searches for lower electronic states (144 atoms): 1,620 s on 32 vCPUs (AMD EPYC 9755).", "r²SCAN relaxation of the perfect supercell, and band edges in the primitive cell, in our DFT code (144 atoms): 20 s on 32 vCPUs (AMD EPYC)."]}